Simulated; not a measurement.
{"formula": "NaBa2YTe4", "space_group": "P2/m", "property": "relaxed structure and formation energy", "method": {"name": "r²SCAN+rVV10", "program": "dft"}, "notes": ["A learned potential took the relaxation's first steps, and DFT finished it. No distortion of lower symmetry was looked for, except any that an order of spins or orbitals brings, so the crystal may be unstable against one.", "The values with spin–orbit coupling rest on a further run, with no atom moved. All the others leave it out.", "The hull is built from a list of measured and predicted phases of these elements, in the same method. Most of those were relaxed by a learned potential and then loosely by DFT, which in a few left the potential's cell as it was.", "In our tests the cohesive energies of 22 transition metals missed by 0.4 eV per atom on average, and a compound carries its elements' errors in proportion.", "A label such as Ba1 counts that element's sites, in the structure's order.", "Our list of phases has no other structure of this formula, so none was compared.", "Without spin–orbit coupling, a narrow gap in r²SCAN+rVV10 of a compound of Sb, Te, Hg or Tl can be too wide as well as too narrow.", "With spin–orbit coupling a gap in r²SCAN+rVV10 is usually too narrow, so it needn't be nearer the real one than the gap without."], "values": {"formation_energy_eV_per_atom": -1.778, "energy_above_hull_meV_per_atom": 67, "cohesive_energy_eV_per_atom": 4.27, "band_gap_eV": 1.14, "gap_is_direct": true, "least_direct_gap_eV": 1.14, "density_g_per_cm3": 5.09, "volume_Å3_per_atom": 36.56, "magnetic_order": "none", "formation_energy_with_spin_orbit_eV_per_atom": -1.771, "band_gap_with_spin_orbit_eV": 0.88, "least_direct_gap_with_spin_orbit_eV": 0.88, "dimensions_of_bonding": 3, "is_polar": false, "nearest_neighbours_Å": {"Y–Te": 3.1, "Na–Te": 3.21, "Ba–Te": 3.4}, "neighbours": {"Na": "6 Te (2 at 3.21 and 4 at 3.25 Å) [NaTe₆ octahedron, angles 83 to 97°]", "Ba1": "6 Te (4 at 3.50 and 2 at 3.51 Å) [BaTe₆ octahedron, angles 84 to 96°]", "Ba2": "6 Te (2 at 3.40 and 4 at 3.42 Å) [BaTe₆ octahedron, angles 84 to 96°]", "Y": "6 Te (2 at 3.10 and 4 at 3.17 Å) [YTe₆ octahedron, angles 84 to 96°]", "Te1": "2 Y at 3.17 Å, 1 Na at 3.21 Å and 3 Ba (1 at 3.40 and 2 at 3.50 Å)", "Te2": "1 Y at 3.10 Å, 2 Na at 3.25 Å and 3 Ba (2 at 3.42 and 1 at 3.51 Å)"}, "lowest_mixture_of_other_formulas": [{"formula": "BaTe", "space_group": "Fm-3m", "share_of_atoms": 0.5, "formation_energy_eV_per_atom": -2.114, "structure_is_from": "the Materials Project"}, {"formula": "NaYTe2", "space_group": "R-3m", "share_of_atoms": 0.5, "formation_energy_eV_per_atom": -1.577, "structure_is_by_analogy": true}], "energy_above_that_mixture_meV_per_atom": 67}, "structure": {"cell": {"a": 8.093, "b": 4.689, "c": 8.14, "beta": 108.8}, "sites": [["Na", "1a", 0, 0, 0], ["Ba", "1e", 0.5, 0.5, 0], ["Ba", "1g", 0.5, 0, 0.5], ["Y", "1f", 0, 0.5, 0.5], ["Te", "2m", 0.2176, 0, 0.7324], ["Te", "2n", 0.2223, 0.5, 0.2533]], "relaxed_in": "r²SCAN+rVV10", "before_relaxation": {"source": "a calculated one from the Alexandria database", "space_group": "P2/m", "cell": {"a": 8.15, "b": 4.738, "c": 8.244, "beta": 108.77}, "sites": [["Na", "1a", 0, 0, 0], ["Ba", "1e", 0.5, 0.5, 0], ["Ba", "1g", 0.5, 0, 0.5], ["Y", "1f", 0, 0.5, 0.5], ["Te", "2m", 0.2168, 0, 0.731], ["Te", "2n", 0.2221, 0.5, 0.2551]]}}, "notes_on_the_results": {"notes": ["Through its 6 Te, Na shares edges with 2 Na, 6 Ba and 4 Y, and corners with 6 Ba. Through its 6 Te, Ba1 shares edges with 4 Na, 6 Ba and 2 Y, and corners with 6 Y. Through its 6 Te, Ba2 shares edges with 2 Na, 6 Ba and 4 Y, and corners with 6 Na. Through its 6 Te, Y shares edges with 4 Na, 6 Ba and 2 Y, and corners with 6 Ba.", "The formation energy is relative to bcc Na, bcc Ba, hcp Y (ferromagnetic in r²SCAN+rVV10, unlike the real metal; the moments lower that metal by about 40 meV per Y atom) and trigonal Te.", "No moments survive from a start with parallel spins.", "The band gap is direct, at Γ."], "on_the_method": {"known_error": "On compounds with a large volume per atom in our tests, it missed measured formation enthalpies by 0.06 eV per atom and volumes by 1.7% on average. Its competing phases and elements may have used any of our builds. Put on one zero, their energies agreed within 0.13 meV per atom in nine of ten, but about one magnetic run in fifty ended in another state."}}, "run_times": {"relaxation_and_ground_state": ["The learned potential PET-MAD, first guess at the structure, which DFT may not use (8 atoms): 15 s on 4 vCPUs (AMD EPYC).", "r²SCAN+rVV10 single point, 2 runs (8 atoms): 7 s (24 k-points) and 15 s (32 k-points, spin-polarised) on 4 vCPUs (Intel Xeon).", "r²SCAN+rVV10 relaxation (8 atoms, 32 k-points, 5 steps): 16 s on 4 vCPUs (Intel Xeon).", "r²SCAN+rVV10 relaxation (8 atoms, 120 k-points, 3 steps): 15 s on 16 vCPUs (Intel Xeon).", "r²SCAN+rVV10 single point with band energies (8 atoms, 32 k-points, bands at 96 k-points): 38 s on 16 vCPUs (Intel Xeon).", "r²SCAN+rVV10 single point with band energies (8 atoms, 32 k-points, bands at 20 k-points): 11 s on 4 vCPUs (Intel Xeon).", "r²SCAN+rVV10+SOC single point with band energies, 2 runs (8 atoms, 24 k-points): 5 s (bands at 11 k-points) and 10 s (with a search for the band edges over many further k-points) on 16 vCPUs.", "Together these used 22 vCPU-minutes."]}}